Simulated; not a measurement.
{"material": "amorphous Si₈₅Mg₁₅ oxide", "nominal_atomic_percent": {"Mg": 5.26, "O": 64.91, "Si": 29.82}, "how_its_cells_were_made": "The learned potential PET-MAD-S 1.6 cooled 6 melts of about 101 atoms (starting temperature 4200 to 4500 K) at 92 to 98 K/ps, with its pressure corrected to DFT's, to 45% of their starting temperature, and then to 300 K in a few ps. VASP, in r²SCAN+rVV10 without spin, then relaxed each glass's atoms and volume at 0 K. Springs kept the hot anions from pairing. So fast a quench leaves more disorder than a real glass has, and the composition may really crystallise or unmix.", "cell": "Number 3 of 6. One cell's values scatter about the glass's.", "atoms_in_the_cell": {"Mg": 6, "O": 66, "Si": 30}, "structure": {"method": "A learned potential's quench, last relaxed in r²SCAN+rVV10 by our DFT code.", "cubic_cell_side_angstrom": 11.43, "positions_angstrom": {"Mg": [[1.18, 9.51, 4.83], [7.3, 10.43, 9.75], [2.8, 10.61, 2.73], [1.24, 1.66, 1.87], [3.49, 1.89, 10.97], [5.93, 1.1, 9.29]], "O": [[2.37, 5.79, 9.99], [10.92, 2.16, 2.94], [4.39, 10.45, 1.64], [8.18, 6.92, 10.83], [0.64, 7.01, 7.57], [6.98, 11.41, 1.56], [8.17, 7.98, 4.57], [1.52, 1.75, 11.28], [2.8, 3.96, 8.16], [1.6, 6.13, 5.42], [0.6, 6.79, 1.63], [10.51, 8.02, 3.41], [5.56, 1.19, 3.62], [10.04, 5.17, 7.24], [0.22, 10.94, 10.78], [11.04, 9.07, 1.08], [1.41, 4.62, 0.71], [10.63, 1.73, 9.8], [2.97, 1.46, 2.74], [9.11, 2.68, 7.9], [9.9, 0.18, 7.75], [2.43, 8.48, 6.12], [1.38, 0.73, 8.78], [7.42, 8.99, 6.89], [10.52, 5.59, 11.14], [8.31, 1.25, 3.73], [5.02, 3.33, 6.98], [10.52, 4.66, 2.07], [8.1, 0.77, 9.55], [0.84, 11.23, 1.93], [4.98, 9.46, 6.15], [6.78, 11.22, 5.46], [4.9, 1.48, 1.02], [10.0, 7.06, 9.07], [2.99, 1.61, 6.89], [5.65, 5.96, 2.6], [9.77, 7.73, 6.57], [3.12, 10.56, 7.54], [2.92, 10.5, 4.75], [4.85, 5.28, 9.25], [3.75, 3.86, 11.12], [9.69, 11.34, 1.01], [0.39, 10.44, 6.23], [6.95, 2.41, 5.52], [7.44, 4.51, 6.99], [7.99, 9.41, 0.2], [6.04, 7.66, 0.68], [6.25, 10.93, 8.09], [3.71, 6.21, 0.8], [1.52, 8.88, 3.03], [2.82, 3.74, 5.54], [4.78, 3.48, 2.72], [8.61, 9.79, 2.78], [5.77, 11.08, 10.74], [10.4, 1.07, 5.34], [3.4, 5.41, 3.7], [8.37, 7.38, 1.95], [8.64, 4.82, 9.38], [9.73, 3.52, 4.44], [3.23, 6.48, 7.55], [0.96, 4.22, 3.79], [6.01, 5.08, 0.15], [5.76, 4.72, 4.9], [9.35, 10.13, 5.59], [3.9, 1.07, 9.28], [5.92, 2.88, 9.97]], "Si": [[10.43, 11.15, 6.29], [2.86, 0.59, 8.17], [1.98, 7.04, 6.69], [6.33, 10.21, 6.67], [6.87, 1.11, 4.56], [6.31, 3.77, 6.1], [0.02, 5.44, 1.0], [5.47, 11.3, 0.86], [3.42, 9.85, 6.12], [9.73, 1.87, 4.16], [9.39, 1.33, 8.8], [8.33, 10.58, 1.4], [10.48, 6.71, 7.57], [4.92, 4.86, 3.53], [9.34, 6.06, 10.14], [0.59, 0.98, 10.17], [4.5, 1.89, 2.59], [5.32, 6.25, 1.05], [8.92, 8.27, 3.19], [8.68, 8.71, 5.94], [3.42, 3.14, 6.9], [8.81, 4.26, 7.86], [7.64, 7.84, 0.58], [0.28, 8.22, 2.29], [3.32, 5.39, 8.73], [2.19, 4.88, 4.61], [2.76, 5.16, 0.0], [11.2, 10.67, 0.87], [5.3, 4.22, 10.42], [10.91, 3.79, 3.35]]}}, "density": {"method": "The volume that VASP's r²SCAN+rVV10 gave after the learned potential's quench.", "known_error": "It was 4% from the measured density (root mean square) in 45 oxide glasses and dense films.", "g_per_cm3": 2.27}, "thermal_conductivity": {"method": "Calculated by the harmonic theory of Allen and Feldman, in r²SCAN+rVV10 without spin, by our plane-wave PAW DFT code. That relaxed the cell's atoms again at its volume, to 0.003 eV/Å, and found its force constants by perturbation theory, at 500 eV and Γ. They were interpolated to 4×4×4 wavevectors, with the long-ranged forces of the Born charges. A mode's diffusivity sums its couplings to the others by the heat flux, and we gave that sum's delta function a Gaussian's standard deviation of 1.4 meV, which is four spacings of the lower half of the modes. The modes have Bose–Einstein statistics, and the structure is frozen at every temperature. Anharmonicity, the long free paths of sound waves, any electrons' heat and a film's interfaces are left out.", "known_error": "It usually reads low, and it failed its check on films. For about 55 bulk oxide glasses at room temperature, it gave a median 0.8 of the measured value, and 0.65 to 1.1 for eight in ten. About a quarter of those were measured as diffusivities, which we multiplied by our own heat capacities. For 19 oxide and nitride films the median was 0.8 too, but that range was 0.5 to 1.6, and it predicted the changes between one laboratory's films no better than assuming none. In–Zn and In–Ga–Zn oxides read 0.45 to 0.75, and no oxide of Hf or Zr could be checked. Other temperatures are nearly unchecked, and the cold values can be much lower still, as Si₃N₄'s was at 100 K.", "at_300_k_w_per_m_k": 0.927, "along_x_y_and_z_at_300_k_w_per_m_k": [1.02, 0.802, 0.96], "by_temperature_w_per_m_k": {"100 K": 0.471, "150 K": 0.651, "200 K": 0.775, "250 K": 0.862, "300 K": 0.927, "400 K": 1.01, "500 K": 1.07, "600 K": 1.1}}, "dielectric_response": {"method": "Perturbation theory in r²SCAN+rVV10 by our DFT code, on a shifted 2×2×2 mesh, with the ions' part from the harmonic modes at Γ. One soft mode can dominate that part in a cell.", "known_error": "These weren't themselves checked against measurements. In 356 oxide cells both constants were a median 2% above those of a method in VASP, whose static constant erred by about 25% against measured oxides. That one was 1.6 to 1.8 times too high for five of nine films with much La or Zr, and only 0.4 to 0.6 of the four highest measured constants, those of Nb₂O₅, SrTa₂O₆, LaLuO₃ and a bismuth borate.", "electronic_dielectric_constant": 2.2, "static_dielectric_constant": 4.29, "mean_born_charges_e": {"Mg": 1.98, "O": -1.61, "Si": 3.14}}, "run_times": ["r²SCAN+rVV10 relaxation, perturbation theory with a field and Allen–Feldman sums in our DFT code (102 atoms): 508 s on 16 vCPUs (AMD EPYC)."]}